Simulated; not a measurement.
{"property": "how strain changes a hop's barrier", "host": "zinc-blende ZnTe", "formula": "ZnTe", "defect": "an interstitial F", "symbol": "F_i", "method": "Plane-wave PAW DFT, in a supercell of 256 sites with one k-point away from Γ, Gaussian smearing of 0.01 eV and no symmetry, at 0 K and without vibrations, dispersion or spin–orbit coupling. The starts are the lowest form and the highest saddle of the lowest path for long-range travel that a search with elastic bands had found in r²SCAN, without strain and with an older build. r²SCAN relaxed the atoms to 0.005 eV/Å without strain, and to 0.01 at each strain of the series. The saddle, to twice those forces, came from a minimum-mode search that tested its curvature and order once but not its ends, and was mostly followed by relaxations across that mode and our own Newton steps along it. HSE06 and PBEsol each moved the atoms again, without strain. Each method has its own lattice and elastic constants, and its cutoff's middle is 570 eV in r²SCAN, 510 eV in HSE06 and 510 eV in PBEsol. Each relaxed cell was searched for lower electronic states. A strained one starts from the unstrained structure and magnetic order, so another form may come lower under strain. Dipoles come from the stress less the perfect supercell's, averaged over the defect's own symmetry. Charged formation energies have Kumagai and Oba's correction, with r²SCAN's static permittivity and its slope in the strain. Their dipoles take the band edge's own slope, in place of the program's estimated offset. A barrier is a plain difference of energies.", "known_error": "This kind missed its check against measurements. The main methods missed five measured migration volumes, all small, by 93% of their mean size on average. Only one was in a host with a gap, germanium, where r²SCAN has the right sign but over twice the size. No saddle's anisotropy was checked. A migration volume can depend on the supercell's size, mostly in oxides and Ge. In r²SCAN a larger supercell changed 13 of 77 migration volumes by over 10% and 0.5 Å³, with a median of 19% among those. Ten of them were among the 32 in oxides, and two among the five in Ge.", "definitions": "Strain and stress are positive in tension. The conventional cell's a lies along x and its b in the plane of x and y, and tensors are listed as xx, yy, zz, yz, xz and xy. The elastic dipole is minus the formation energy's slope in the strain, with the atoms' chemical potentials fixed. The relaxation volume is that energy's slope in the pressure, where 1 Å³ is 6.24 meV/GPa. It's the crystal's change of volume at a fixed number of sites. An atom's listed neighbours are only its nearest, and may leave out bonds that are over about a tenth longer. A charged defect's values depend on where its electrons go, and have the Fermi level tied to the valence band's top unless they name the conduction band. Where a strain splits either edge, dipoles and slopes take its mean. The barrier is the saddle's energy over the lowest form's, which needn't lie beside it, and leaves out the defect's formation. The migration dipole is the saddle's less the mean over the lowest form's orientations, and a positive migration volume means that pressure raises the barrier. Under biaxial strain the crystal is a film on the named plane with a free face, and under uniaxial stress a bar along the named direction with free sides, both by linear elasticity. Slopes are for the printed orientation under each equivalent plane or direction. The series takes at each sign the one that lowers the energy most, as if the defect could turn, and does so for the form and the saddle separately, so it gives the easiest copy of this hop, which needn't be enough for long-range travel. The barrier's slopes hold only while a strain splits the lowest form's orientations by less than kT.", "notes": ["This charge needn't be the stable one at a given Fermi level."], "host_crystal": {"space_group": "F-43m", "a_b_c_Å": {"r²SCAN": [6.114, 6.114, 6.114], "HSE06": [6.146, 6.146, 6.146], "PBEsol": [6.066, 6.066, 6.066]}, "volume_per_atom_Å3": {"r²SCAN": 28.57, "HSE06": 29.02, "PBEsol": 27.9}, "bulk_modulus_GPa": {"r²SCAN": 50, "HSE06": 48, "PBEsol": 50}, "elastic_constants_in_r²SCAN_GPa": {"C11": 72, "C12": 39, "C44": 34}, "band_gap_eV": {"r²SCAN": 1.8, "HSE06": 2.16, "PBEsol": 1.24}, "gap_under_pressure_meV_per_GPa": {"r²SCAN": 100.9, "HSE06": 109.3, "PBEsol": 94.1}}, "lowest_form": {"charge": -1, "net_spin_μB": 0, "structure_in_r²SCAN": {"point_group_within_0.04_Å": "3m", "in_words": "One F lies between the sites, with 3 Zn at 2.21 Å. The host's other largest moves are Zn by 0.39 Å, Zn by 0.39 Å and Zn by 0.39 Å.", "nearest_atoms_Å": ["F 0.00 0.00 0.00", "Zn -1.22 1.38 1.22", "Zn -1.22 -1.22 -1.38", "Zn 1.38 -1.22 1.22"]}, "Bader_charges_and_volumes_in_r²SCAN": "F -0.84 e and 12.4 Å³; the perfect host's Te -0.61 e and 40.1 Å³; the perfect host's Zn +0.61 e and 17.0 Å³", "elastic_dipole_eV": {"r²SCAN": [1.1, 1.1, 1.1, -0.4, -0.4, 0.4], "HSE06": [1.0, 1.0, 1.0, -0.4, -0.4, 0.4], "PBEsol": [0.6, 0.6, 0.6, -0.3, -0.3, 0.3]}, "relaxation_volume_Å3": {"r²SCAN": 3.5, "HSE06": 3.5, "PBEsol": 1.9}, "relaxation_volume_with_the_Fermi_level_at_the_conduction_band_Å3": {"r²SCAN": -12.6, "HSE06": -14.0, "PBEsol": -13.2}}, "saddle": {"charge": -1, "net_spin_μB": 0, "structure_in_r²SCAN": {"point_group_within_0.04_Å": "mm2", "in_words": "One F lies between the sites, with 1 Zn at 1.99 Å. The host's other largest moves are Zn by 0.43 Å, Te by 0.37 Å and Te by 0.37 Å.", "nearest_atoms_Å": ["F 0.00 0.00 0.00", "Zn 0.00 -1.99 0.00", "Te -1.78 -1.00 1.78", "Te 1.78 -1.00 -1.78"]}, "Bader_charges_and_volumes_in_r²SCAN": "F -0.83 e and 13.5 Å³", "elastic_dipole_eV": {"r²SCAN": [2.1, -2.1, 2.1, 0.0, -4.5, 0.0], "HSE06": [2.1, -2.0, 2.1, 0.0, -4.4, 0.0], "PBEsol": [1.6, -2.2, 1.6, 0.0, -4.0, 0.0]}, "relaxation_volume_Å3": {"r²SCAN": 2.3, "HSE06": 2.4, "PBEsol": 1.0}, "relaxation_volume_with_the_Fermi_level_at_the_conduction_band_Å3": {"r²SCAN": -13.9, "HSE06": -15.1, "PBEsol": -14.1}}, "hop": {"largest_moves_between_its_ends": "F by (2.9, 0.0, 2.9) Å", "barrier_eV": {"r²SCAN": 0.93, "HSE06": 0.88, "PBEsol": 0.77}, "migration_dipole_eV": {"r²SCAN": [1.0, -3.2, 1.0, 0.0, -4.5, 0.0], "HSE06": [1.0, -3.1, 1.0, 0.0, -4.4, 0.0], "PBEsol": [1.0, -2.8, 1.0, 0.0, -4.0, 0.0]}, "migration_volume_Å3": {"r²SCAN": -1.3, "HSE06": -1.1, "PBEsol": -0.9}, "slopes_of_the_barrier": {"meV_per_%_of_biaxial_strain": {"(0 0 1), (1 0 0)": {"r²SCAN": 33, "HSE06": 32, "PBEsol": 29}, "(0 1 0)": {"r²SCAN": -54, "HSE06": -54, "PBEsol": -51}}, "meV_per_%_of_strain_under_uniaxial_stress": {"[1 1 0], [1 -1 0], [0 1 1], [0 1 -1]": {"r²SCAN": 16, "HSE06": 16, "PBEsol": 14}, "[1 0 -1]": {"r²SCAN": -73, "HSE06": -71, "PBEsol": -65}, "[1 0 1]": {"r²SCAN": 19, "HSE06": 18, "PBEsol": 15}}}, "classical_rates_with_an_assumed_prefactor_of_1e13_per_s": {"at_400_°C": {"log10_of_hops_per_s": {"r²SCAN": 6.0, "HSE06": 6.4, "PBEsol": 7.2}, "factor_at_1_GPa_of_pressure": {"r²SCAN": 1.1, "HSE06": 1.1, "PBEsol": 1.1}, "range_of_the_methods_in_decades": 1.2}}}, "agreement_of_the_methods": "Each of the defect's volumes and slopes has 3 methods. Of the 10 that aren't close to zero, they agree on every sign, and their range is a median 12% of the largest size.", "series_in_r²SCAN": {"hydrostatic_pressure": {"volume_change_%": [-1.5, 0.0, 1.5], "pressure_GPa": [0.77, 0.0, -0.72], "lowest_form": {"mean_distance_from_F_to_its_3_nearest_Zn_Å": [2.213, 2.207, 2.204]}, "saddle": {"mean_distance_from_F_to_its_1_nearest_Zn_Å": [1.996, 1.993, 1.989]}, "barrier_eV": [0.924, 0.93, 0.937]}, "biaxial_strain_on_(0 0 1)_unless_another_is_named": {"strain_%": [-2.0, -1.0, 0.0, 1.0, 2.0], "stress_GPa": [-1.47, -0.71, 0.0, 0.66, 1.27], "volume_change_per_unit_strain": 0.91, "lowest_form": {"mean_distance_from_F_to_its_3_nearest_Zn_Å": [2.212, 2.21, 2.207, 2.205, 2.2]}, "saddle": {"plane": ["(0 0 1)", "(0 0 1)", null, "(0 1 0)", "(0 1 0)"], "mean_distance_from_F_to_its_1_nearest_Zn_Å": [1.98, 1.986, 1.993, 1.974, 1.957]}, "barrier_eV": [0.847, 0.893, 0.93, 0.873, 0.811]}, "uniaxial_stress_along_[1 1 0]_unless_another_is_named": {"strain_%": [-1.0, 0.0, 1.0], "stress_GPa": [-0.7, 0.0, 0.66], "volume_change_per_unit_strain": 0.45, "lowest_form": {"direction": ["[1 -1 0]", null, "[1 1 0]"], "mean_distance_from_F_to_its_3_nearest_Zn_Å": [2.206, 2.207, 2.203]}, "saddle": {"direction": ["[1 0 1]", null, "[1 0 -1]"], "mean_distance_from_F_to_its_1_nearest_Zn_Å": [1.99, 1.993, 1.972]}, "barrier_eV": [0.915, 0.93, 0.86]}}, "run_times": ["r²SCAN relaxation and search for lower states of the perfect supercell, in the DFT code (256 atoms): 479 s on 32 vCPUs (AMD EPYC).", "r²SCAN relaxation and search for lower states, in the DFT code (257 atoms): 1,153 s on 32 vCPUs (AMD EPYC 9755).", "r²SCAN relaxations and searches for lower states under strain of the perfect supercell, in the DFT code, 7 runs (256 atoms): 1,371 to 4,077 s each on 32 vCPUs (AMD EPYC, Intel Xeon).", "r²SCAN relaxations and searches for lower states under strain, in the DFT code (257 atoms): 8,693 s on 32 vCPUs (AMD EPYC 9755).", "r²SCAN saddle search and search for lower states, in the DFT code (257 atoms): 4,819 s on 32 vCPUs (AMD EPYC 9755).", "r²SCAN saddle searches and searches for lower states under strain, in the DFT code (257 atoms): 8,390 s on 32 vCPUs (Intel Xeon 6975P-C).", "HSE06 relaxation and search for lower states of the perfect supercell, in the DFT code (256 atoms): 156 s on one H200.", "HSE06 relaxation and search for lower states, in the DFT code (257 atoms): 187 s on one H100.", "HSE06 saddle search and search for lower states, in the DFT code (257 atoms): 183 s on one H100.", "PBEsol relaxation and search for lower states of the perfect supercell, in the DFT code (256 atoms): 416 s on 32 vCPUs (Intel Xeon).", "PBEsol relaxation and search for lower states, in the DFT code (257 atoms): 883 s on 32 vCPUs (AMD EPYC 9755).", "PBEsol saddle search and search for lower states, in the DFT code (257 atoms): 651 s on 32 vCPUs (AMD EPYC 9755)."]}